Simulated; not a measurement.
{"formula": "Ba4In2Te2S5", "space_group": "P4/mbm", "property": "band gap", "method": {"name": "HSE06, without phonons or spin–orbit coupling, but for the values that name the coupling", "program": "dft", "known_error": "In our tests on 150 semiconductors to which it gave 1 to 4 eV, HSE06 missed the measured gap by 0.3 eV on average, and was up to about 1 eV too narrow in ionic ones."}, "notes": ["HSE06's band edges were sought on its k-mesh, at points where the ground state's bands lie at or near their edges, and where its own levels pointed to a narrower gap. So a place that symmetry doesn't fix is usually taken from those bands, and is only rough.", "The change that spin–orbit coupling makes to the gap is from HSE06 made self-consistent with it.", "In our tests on 16 gaps under 4 eV, HSE06 with the coupling was 0.2 eV narrower than measured on average, and it can be 1 eV narrower in an ionic crystal.", "Coordinates of k are in the reciprocal axes of the conventional cell."], "values": {"band_gap_eV": 2.9, "gap_type": "indirect", "valence_top_at": "near k = (0.11, 0.11, 0)", "conduction_bottom_at": "Γ", "least_direct_gap_eV": 2.94, "least_direct_gap_at": "near k = (0.03, 0.03, 0)", "band_gap_with_spin_orbit_eV": 2.75, "gap_type_with_spin_orbit": "direct, or nearly so", "least_direct_gap_with_spin_orbit_eV": 2.75}, "structure": {"cell": {"a": 8.37, "c": 11.042}, "sites": [["Ba", "4e", 0, 0, 0.2815], ["Ba", "4g", 0.1576, 0.6576, 0], ["In", "4f", 0, 0.5, 0.3396], ["Te", "4h", 0.185, 0.685, 0.5], ["S", "2a", 0, 0, 0], ["S", "8k", 0.3433, 0.8433, 0.1952]], "relaxed_in": "r²SCAN+rVV10", "starting_structure": "a calculated one from the Materials Project"}, "ground_state": {"method": "r²SCAN+rVV10", "program": "dft", "energy_above_hull_meV_per_atom": 0, "band_gap_eV": 2.39, "band_gap_with_spin_orbit_eV": 2.28, "magnetic_order": "none"}, "notes_on_the_results": {"notes": ["At their nearest, the two edges' k-points lie 0.12 Å⁻¹ apart."]}, "run_times": {"this_property": ["HSE06 single point with band energies (26 atoms, 18 k-points, bands at 2 k-points): 32 s on 32 vCPUs (AMD EPYC).", "HSE06 single point with band energies (26 atoms, 4 k-points, bands at 3 k-points): 25 s on 16 vCPUs (AMD EPYC).", "HSE06+SOC single point with band energies (26 atoms, 4 k-points, bands at 3 k-points): 2.6 min on 32 vCPUs (AMD EPYC).", "Together these used 1.8 vCPU-hours."]}}